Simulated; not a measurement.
{"formula": "InGaSeS", "space_group": "P3m1", "property": "band gap", "method": {"name": "HSE06, without phonons or spin–orbit coupling, but for the values that name the coupling", "program": "dft", "known_error": "In our tests on 150 semiconductors to which it gave 1 to 4 eV, HSE06 missed the measured gap by 0.3 eV on average, and was up to about 1 eV too narrow in ionic ones."}, "structure": {"cell": {"a": 3.798, "c": 8.113}, "sites": [["In", "1a", 0, 0, 0], ["Ga", "1a", 0, 0, 0.322], ["Se", "1b", "1/3", "2/3", 0.8289], ["S", "1c", "2/3", "1/3", 0.4424]], "relaxed_in": "r²SCAN+rVV10", "starting_structure": "a calculated one from the Alexandria database"}, "values": {"band_gap_eV": 1.4, "gap_type": "direct", "valence_top_at": "A", "conduction_bottom_at": "A", "least_direct_gap_eV": 1.4, "band_gap_with_spin_orbit_eV": 1.37}, "ground_state": {"method": "r²SCAN+rVV10", "program": "dft", "energy_above_hull_meV_per_atom": 78, "band_gap_eV": 0.96, "magnetic_order": "none"}, "notes_on_the_results": {"notes": ["The gap with spin–orbit coupling is HSE06's, less the 0.03 eV that the coupling takes from the gap in r²SCAN on this structure."]}, "run_times": {"this_property": ["HSE06 single point (4 atoms, 196 k-points): 11 s on 16 vCPUs (AMD EPYC).", "r²SCAN single point, 2 runs (4 atoms): 6 s (108 k-points) and 8 s (450 k-points) on 4 vCPUs (AMD EPYC).", "r²SCAN single point with band energies, 3 runs (4 atoms, 243 k-points): from 7 s (bands at 21 k-points) to 11 s (bands at 139 k-points) on 4 vCPUs (AMD EPYC), summing to 25 s.", "r²SCAN+SOC single point with band energies (4 atoms, 196 k-points, with a search for the band edges over many further k-points): 8 s on 16 vCPUs (AMD EPYC).", "Together these used 7.7 vCPU-minutes.", "Of these, the runs added for a study of the band edges with spin–orbit coupling (methods run: r²SCAN, r²SCAN+SOC) used 4.7 vCPU-minutes.", "A calculation may also rest on runs that weren't added for it."]}}